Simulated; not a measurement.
{"formula": "NiSbO2", "space_group": "C222_1", "property": "band gap", "method": {"name": "HSE06, without phonons or spin–orbit coupling, but for the values that name the coupling", "program": "dft", "known_error": "In our tests on 44 magnetic insulators of 3d metals, HSE06 missed the measured gap, mostly an edge of absorption, by 0.7 eV on average, and was usually too wide."}, "notes": ["Whether the gap is direct is judged in the zone of the magnetic cell, which is twice as large as the crystal's primitive cell and folds its bands.", "HSE06 can hold up moments and open a false gap in a compound that is really a metal, as many with one d electron or a mixed valence are.", "That is with the moments along c, and is only an estimate, since a magnet's band edges may be other states in the two methods.", "The remaining notes are on the crystal's structure and ground state.", "r²SCAN+U can choose the wrong magnetic order, or give one to a crystal that really has none."], "caution": "The crystal's structure or ground state is in some doubt; see the notes after the results.", "values": {"band_gap_eV": 0.83, "gap_type": "direct", "least_direct_gap_eV": 0.83, "band_gap_with_spin_orbit_eV": 0.82, "sizes_of_the_largest_moments_within_atomic_spheres_μB": {"Ni": 1.04}}, "structure": {"cell": {"a": 5.193, "b": 8.673, "c": 4.936}, "sites": [["Ni", "4b", 0, 0.0191, 0.25], ["Sb", "4b", 0, 0.6636, 0.25], ["O", "8c", 0.1548, 0.1669, 0.9713]], "relaxed_in": "r²SCAN+U (U = 2.4 eV on Ni)", "starting_structure": "a calculated one from the Alexandria database"}, "ground_state": {"method": "r²SCAN+U", "program": "dft", "energy_above_hull_meV_per_atom": 295, "band_gap_eV": 0.37, "band_gap_with_spin_orbit_eV": 0.36, "magnetic_order": "antiferromagnetic"}, "notes_on_the_results": {"notes": ["The gap with spin–orbit coupling is HSE06's, less the 0.01 eV that the coupling takes from the gap in r²SCAN+U on this structure.", "The coupling changes the ground state's gap by at most a third, and on average narrows its direct gaps by under a third of the least one, so the bands are taken not to be inverted by it.", "The remaining notes are on the crystal's structure and ground state.", "The lowest calculated mixture of competing phases rests on the fitted energy of Ni, with which that metal's compounds are usually off by 0.1 eV for each of its atoms, and seldom by over 0.3. Alloys and other metal-rich compounds of Ni are left out in r²SCAN+U, and one of them might lower the mixture."]}, "run_times": {"this_property": ["HSE06 single point with band energies, 2 runs (16 atoms, 32 k-points, bands at 6 k-points, spin-polarised): 50 to 55 s each on 16 vCPUs (AMD EPYC).", "PBEsol+U single point, 2 runs (16 atoms, 12 k-points, spin-polarised): 10 s each on 4 vCPUs (AMD EPYC).", "PBEsol+U search for the lowest filling of the orbitals (16 atoms, 12 k-points, spin-polarised, light settings): 18 s on 4 vCPUs (AMD EPYC).", "Together these used 31 vCPU-minutes."]}}